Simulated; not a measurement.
{"formula": "SrYb(CN2)Br2", "space_group": "Cm", "property": "effective masses", "method": {"name": "r²SCAN without spin–orbit coupling or phonons, as the bare bands' conductivity masses, averaged over each edge's carriers at 300 K", "program": "The DFT code and BoltzTraP2 26.3.1"}, "notes": ["A carrier's mass is the harmonic mean over directions.", "The distance to the next band is the least at one k-point, among the states within 0.1 eV of the edge.", "A density-of-states mass gives the effective density of states at 300 K, and can lie under the conductivity mass where a band isn't parabolic.", "Spin–orbit coupling on its heavy atoms can change the masses markedly.", "Values are capped at 50 mₑ. A heavier mass is only rough, and the interpolation's noise can make it far too light.", "r²SCAN puts ytterbium's filled 4f states too high, so the holes here may be theirs where a real crystal's aren't.", "Coordinates of k are in the reciprocal axes of the conventional cell.", "The remaining notes are on the crystal's structure and ground state.", "r²SCAN binds trivalent Yb too weakly, by about 0.6 eV for each Yb atom beyond its usual error, and divalent YbCl₂ by 0.4, in our tests against measurement.", "r²SCAN puts ytterbium's filled 4f states too high, so the real gap may be much wider than r²SCAN's.", "With spin–orbit coupling a gap in r²SCAN is usually too narrow, so it needn't be nearer the real one than the gap without."], "caution": "Some of these results are doubtful; see the notes after them.", "structure": {"cell": {"a": 9.752, "b": 4.179, "c": 7.426, "beta": 97.51}, "sites": [["Sr", "2a", 0, 0, 0], ["Yb", "2a", 0.3663, 0, 0.5738], ["C", "2a", 0.6806, 0, 0.7728], ["N", "2a", 0.5643, 0, 0.8198], ["N", "2a", 0.7969, 0, 0.7245], ["Br", "2a", 0.0548, 0, 0.4437], ["Br", "2a", 0.3102, 0, 0.1469]], "relaxed_in": "r²SCAN", "starting_structure": "a calculated one from the Open Quantum Materials Database"}, "values": {"electron_mass_mₑ": 0.45, "electron_masses_by_direction_mₑ": {"along b": 0.37, "along [101]": 0.43, "at 16° from [10−1]": 0.63}, "electron_density_of_states_mass_mₑ": 0.45, "effective_density_of_conduction_states_at_300_K_per_cm3": 7.6e+18, "conduction_bottom_at": "Γ", "distance_to_the_next_conduction_band_eV": 0.52, "hole_mass_mₑ": "over 50", "hole_masses_by_direction_mₑ": {"along a": "over 50", "along b": "over 50", "normal to the ab plane": "over 50"}, "hole_density_of_states_mass_mₑ": 44, "effective_density_of_valence_states_at_300_K_per_cm3": 7.3e+21, "valence_top_at": "zone-boundary point k = (1, 0, 0)", "distance_to_the_next_valence_band_eV": 0.0}, "ground_state": {"method": "r²SCAN", "program": "dft", "energy_above_hull_meV_per_atom": 34, "magnetic_order": "none"}, "notes_on_the_results": {"notes": ["Holes, whose edge lies at the zone-boundary point k = (1, 0, 0): 59 mₑ along a, 140 along b and 1400 normal to the ab plane, with a harmonic mean of 120. Their density-of-states mass, with all bands and valleys, is 43.8 mₑ. At the edge's own wavevector, the next band lies 0.05 eV lower. Among the states within 0.1 eV of the edge, that vertical distance falls to zero.", "The gap of these bands, 0.87 eV, is well under HSE06's, 2.91, so their edges may be other states than the real ones, or have other shapes."], "on_the_method": {"known_error": "We have no test on bands as narrow as its holes', whose masses depend strongly on the functional, and whose real carriers often hop as small polarons."}}, "run_times": {"this_property": ["r²SCAN single point with band energies, 4 runs (7 atoms, 180 k-points): from 13 s (bands at 1 k-point) to 34 s (bands at 132 k-points) on 4 vCPUs (Intel Xeon), summing to 1.9 min.", "r²SCAN single point with band energies, 2 runs (7 atoms, 180 k-points, bands at 320 k-points): 15 to 18 s each on 16 vCPUs (Intel Xeon).", "BoltzTraP2, band interpolation and Boltzmann transport (7 atoms, 8 bands, 328 irreducible k-points): 8 s on 4 vCPUs (Intel Xeon).", "Together these used 17 vCPU-minutes."]}}